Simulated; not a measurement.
{"formula": "Mg2SnO4", "space_group": "Pbam", "property": "elastic stiffness", "method": {"name": "r²SCAN, from the stresses under strains of about 1% with the atoms relaxed, at 0 K", "program": "dft", "known_error": "In our tests of r²SCAN on semiconductors and insulators without moments, the bulk modulus was typically 6% from the measured one (167 crystals), and the shear modulus 4%, mostly too high (57)."}, "notes": ["The constants are the independent ones, in Voigt's notation, with x along a and y in the plane of a and b.", "The first three moduli are a polycrystal's, as Hill's means of Reuss's and Voigt's bounds, and they give the sound speeds and the Debye temperature. The hydrostatic bulk modulus is a single crystal's, in the limit of zero pressure. The minimum conductivity is Cahill's estimate of what vibrations alone would carry in the same solid fully disordered, at high temperature, and isn't the crystal's.", "An elastically stable crystal can still have unstable vibrations.", "The values leave out spin–orbit coupling.", "The remaining notes are on the crystal's structure and ground state.", "The gap in r²SCAN is typically 20 to 30% too narrow, by our tests."], "caution": "The crystal's structure or ground state is in some doubt; see the notes after the results.", "values": {"bulk_modulus_GPa": 149, "shear_modulus_GPa": 89.9, "young_modulus_GPa": 224, "poisson_ratio": 0.25, "elastically_stable": true, "elastic_constants_GPa": {"C11": 303, "C12": 77.6, "C13": 41.7, "C22": 274, "C23": 101, "C33": 326, "C44": 107, "C55": 44.9, "C66": 102}, "density_g_per_cm3": 4.95, "hydrostatic_bulk_modulus_GPa": 149, "bulk_modulus_bounds_GPa": [149, 149], "shear_modulus_bounds_GPa": [83.6, 96.2], "universal_anisotropy_index": 0.76, "bulk_over_shear_modulus": 1.66, "young_moduli_along_x_y_z_GPa": [281, 229, 288], "linear_compressibilities_along_x_y_z_per_TPa": [2.45, 2.19, 2.08], "longitudinal_sound_speed_km_per_s": 7.37, "transverse_sound_speed_km_per_s": 4.26, "mean_sound_speed_km_per_s": 4.73, "debye_temperature_K": 632, "minimum_lattice_thermal_conductivity_W_per_m_K": 1.8}, "measured": ["Measured on Mg2SnO4 (Fd-3m): density 4.74 g/cm³.", "Measured on Mg2SnO4 (spinel, Fd-3m): longitudinal speed of sound 6.83 km/s (polycrystal).", "Measured on Mg2SnO4 (spinel, Fd-3m): transverse speed of sound 3.91 km/s (polycrystal)."], "structure": {"cell": {"a": 5.149, "b": 9.828, "c": 3.069}, "sites": [["Mg", "4g", 0.0191, 0.288, 0], ["Sn", "2b", 0, 0, 0.5], ["O", "4g", 0.2097, 0.0886, 0], ["O", "4h", 0.2196, 0.8243, 0.5]], "relaxed_in": "r²SCAN", "starting_structure": "a calculated one from the Alexandria database"}, "ground_state": {"method": "r²SCAN", "program": "dft", "energy_above_hull_meV_per_atom": 43, "magnetic_order": "none"}, "notes_on_the_results": {"notes": ["The remaining notes are on the crystal's structure and ground state.", "The crystal lies 43 meV per atom above another structure of this formula, one from Alexandria in space group P4_122."]}, "run_times": {"this_property": ["r²SCAN relaxation in a fixed cell for the elastic constants, 7 runs (14 atoms, 112 k-points): from 6 s (1 step) to 10 s (4 steps) on 16 vCPUs (AMD EPYC), summing to 65 s."]}}